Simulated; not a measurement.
{"formula": "KSc(C2O4)2·2H2O", "space_group": "P6_222", "property": "orbital make-up of the electronic states", "method": {"name": "r²SCAN+rVV10, with Löwdin's projections of the states", "program": "our DFT code", "known_error": "In our tests on 61 crystals, our DFT code and VASP agreed within 0.05 eV on a centre and 1 point on a share nine times in ten, but another choice of orbitals often changes a share by 10 to 60% of itself, and typically moves a centre by 0.1 eV, or by 0.3 for an early metal's d and 0.7 for a metal's p."}, "notes": ["Our DFT code projects the states on free atoms' orbitals, made orthogonal by Löwdin's method, and our own script averages over energy, so counts and shares are approximate.", "A shell's centre is the mean energy of the middle 80% of its filled states, over all its element's atoms, and its marks are the means around their 10% and 90% points. Its count includes its share of the bonds, so a formally empty shell has one too.", "Energies are from the valence-band top, and states are counted down to −12 eV, or −17 for K 3p. A shell may have gaps between its marks, so its centre is a mean and needn't be a level. Weight in a distant band can pull a mark far out, and the centre too.", "The shares of the highest filled and the lowest empty state are means over any states that are degenerate with them. Those within 0.3 eV can differ, since a flatter band nearby can outweigh that state.", "The rest of the states lies in shells that aren't named, such as most elements' outer s, or in no orbital, as between the atoms. Most metals' empty p shells aren't projected on, so their neighbours' counts and shares take in part of that weight.", "The d shell of Sc is wide enough to take in part of the neighbours' states, so its weight in the filled states can be too high.", "The remaining notes are on the crystal's structure and ground state.", "The gap in r²SCAN+rVV10 is typically 20 to 30% too narrow, by our tests."], "caution": "Some of these results are doubtful; see the notes after them.", "structure": {"cell": {"a": 8.764, "c": 11.54}, "sites": [["K", "3a", 0, 0, 0], ["Sc", "3c", 0.5, 0, 0], ["H", "12k", 0.0989, 0.3449, 0.1841], ["C", "6j", 0.2084, 0.4168, 0.5], ["C", "6j", 0.3091, 0.6182, 0.5], ["O", "6h", 0.229, 0, 0.5], ["O", "12k", 0.079, 0.3422, 0.5666], ["O", "12k", 0.2417, 0.552, 0.7746]], "relaxed_in": "r²SCAN+rVV10", "starting_structure": "a calculated one from the Materials Project"}, "values": {"filled_shells": {"K 3p": {"electrons_per_atom": 6.0, "centre_eV": -10.2, "lower_mark_eV": -10.4, "upper_mark_eV": -10.1}, "Sc 3d": {"electrons_per_atom": 1.1, "centre_eV": -3.26, "lower_mark_eV": -7.1, "upper_mark_eV": -0.6}, "H 1s": {"electrons_per_atom": 0.4, "centre_eV": -5.89, "lower_mark_eV": -7.1, "upper_mark_eV": -2.8}, "C 2p": {"electrons_per_atom": 1.9, "centre_eV": -6.15, "lower_mark_eV": -10.5, "upper_mark_eV": -2.4}, "O 2p": {"electrons_per_atom": 4.8, "centre_eV": -2.93, "lower_mark_eV": -6.8, "upper_mark_eV": -0.4}}, "shares_within_0.3_eV_of_the_valence_band_top_percent": {"O 2p": 80, "C 2p": 10, "Sc 3d": 1, "the rest": 9}, "shares_within_0.3_eV_of_the_conduction_band_bottom_percent": {"C 2p": 44, "O 2p": 37, "Sc 3d": 17, "the rest": 3}, "shares_of_the_highest_filled_state_percent": {"O 2p": 80, "C 2p": 10, "Sc 3d": 1, "H 1s": 1, "the rest": 9}, "shares_of_the_lowest_empty_state_percent": {"C 2p": 42, "Sc 3d": 30, "O 2p": 26, "the rest": 1}}, "ground_state": {"method": "r²SCAN+rVV10", "program": "our DFT code", "energy_above_hull_meV_per_atom": 62, "magnetic_order": "none"}, "notes_on_the_results": {"notes": ["What a shell has below the lowest energy that is counted, as in the 2s bands of N, O and F, is left out, so its count can be short. That limit may run through a band here, so the marks and centres of C 2p may depend on it.", "The highest energy at which K 3p holds most of the states is −10.09 eV, and the next band begins 2.30 eV above that."]}, "run_times": {"this_property": ["Our DFT code, r²SCAN+rVV10 single point with density of states (60 atoms, 48 k-points, 320-point k-mesh for the density of states): 1.7 min on 16 vCPUs (AMD EPYC)."]}}